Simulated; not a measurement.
{"material": "amorphous SiO₂/largely crystalline HfO₂ with an oxide layer of 75% P and 25% Li", "family": "dipole layers between amorphous silica and largely crystalline hafnia", "design": {"dopant": "Li", "codopant": "P", "share": 75}, "added_cations_1e14_per_cm2": {"Li": 1.81, "P": 5.44}, "method": "Learned potentials made this structure. NEP89 quenched the two films, and PET-MAD relaxed them, and then, with every mass set to 25 u, melted the middle of the stack at 5000 K, held it at 3200 K for 4.5 ps, cooled it to 1400 K in 9 ps and then to 100 K, and relaxed it. r²SCAN at 500 eV (PAW, Γ point, dipole correction) then relaxed it for up to 12 steps, towards 0.12 eV/Å. Atoms tagged 0 stayed where the potentials put them, and those tagged 2 moved as one body. The undoped stacks' and crystalline oxides' values were calculated beforehand in the DFT code, with the same PAW files. A threshold shift is the vacuum step of a blank, which is the same stack with a layer of HfO₂, less this stack's. In trials with P alone, no chain of bonds joined the silica to the hafnia in 3 of 16 cells. The shift of such a cell is that of two separate faces with the oxide between them, and not of a bonded gate stack.", "check_against_measurements": "This method missed its check: for six elements, differences between mean shifts were 0.32 V off, where 0.25 was allowed and predicting no change gives 0.44. That supports a large change's direction, and not its size. The other quantities are unchecked. No measured shift was compared for Li. No measured shift was compared for P.", "limits": "There is no silicon channel, gate metal or fixed charge, and the layer was put at the interface by hand. The potentials have no explicit long-range electrostatics. PET-MAD's energies favour large dipoles more than r²SCAN's do, so it probably exaggerates differences between layers. The slab's free faces can set its gap. The melt's height is fixed by an assumed volume for each oxide, which the added thickness mostly repeats.", "note": "This is one small glass. Its step scatters from glass to glass by 0.6 to 1.2 V, depending on the layer, so only the mean of many is a prediction. A state's shares are as the DFT code divides it among the atoms, and another division would give other shares.", "zero_of_the_shifts": "The blank only adds HfO₂ to HfO₂, which should shift nothing, yet its vacuum step lies 0.26 ± 0.05 V from that of the stack with no layer, for an unknown cause. So the zero of these shifts is unsure by about that much, and those from the blank were mostly more negative than the measured ones.", "threshold_shift_of_all_cells_V": {"mean": -0.681, "standard_error": 0.123, "cells": 127, "mean_from_the_stack_with_no_layer": -0.417}, "r2SCAN": {"vacuum_step_hafnia_less_silica_eV": -1.48, "slab_gap_eV": 3.882, "highest_filled_state_shares": {"Si": 0.0, "O": 0.93, "Hf": 0.02, "P": 0.05, "Li": 0.0}, "lowest_empty_state_shares": {"Si": 0.0, "O": 0.39, "Hf": 0.61, "P": 0.0, "Li": 0.0}, "threshold_shift_V": -0.372, "largest_force_left_eV_per_angstrom": 0.339, "dopants": {"Li": {"effective_coordination_number": 2.84, "oxygen_bond_angstrom": 1.954, "share_of_its_oxygens_on_Si": 0.14, "share_of_its_oxygens_on_Hf": 0.43}, "P": {"effective_coordination_number": 3.84, "oxygen_bond_angstrom": 1.535, "share_of_its_oxygens_on_Si": 0.09, "share_of_its_oxygens_on_Hf": 0.64}}, "Si_O_Si_bridges": 47, "oxygens_on_one_Si": 2, "O_O_bonds": 0}, "structure_from_the_learned_potentials": {"cell_angstrom": [10.5, 10.5, 30.0], "elements": "Si Si Si O O O O O Si O O O O O O O O O Si O Si O O O Si O O O O O Si O Si O O Si Si O Si Si Si O O O Si O O O Si O O Si O Si Si O O O O O O O O Si O O O Si Si O Si Si Hf O O Hf Hf O Hf O O O O O O Hf O Hf O Hf Hf O O Hf Hf O O O O Hf O O Hf O O O O Hf Hf Hf O Hf O O O O O Hf O O O O O Hf O Hf Hf O Hf O O O Hf O Hf O O O O O Hf O O O O P O Li O O O P O O O O O O O P O O Li O P P P O", "tags": "101000110010010110110100101010110101100011110110011011010001100101011000122122212221121222221212122211121121112211112121112121221111222221211121111111111111111111111111", "positions_angstrom": [[4.912, 8.082, 11.471], [5.356, 6.507, 6.054], [5.484, 1.688, 9.374], [4.18, 5.397, 5.893], [1.628, 4.806, 5.822], [1.114, 8.47, 7.988], [4.849, 2.669, 10.462], [5.031, 4.102, 12.577], [8.049, 5.33, 6.266], [6.78, 2.412, 8.719], [1.101, 1.801, 13.214], [6.089, 2.103, 6.202], [2.906, 4.525, 8.117], [3.484, 1.889, 12.541], [0.042, 10.028, 6.189], [8.651, 3.043, 11.552], [5.022, 6.729, 12.348], [6.75, 5.894, 5.461], [2.942, 5.598, 9.334], [5.628, 9.314, 12.235], [1.043, 8.726, 6.396], [5.531, 7.946, 9.974], [2.514, 9.02, 5.837], [9.442, 9.755, 8.522], [0.546, 1.764, 9.73], [4.476, 9.098, 7.74], [3.321, 8.268, 11.194], [7.927, 3.803, 6.774], [2.121, 10.083, 12.448], [8.487, 1.21, 6.971], [9.676, 4.11, 10.872], [1.946, 1.434, 10.51], [0.017, 8.71, 9.146], [10.463, 5.012, 12.003], [3.513, 2.834, 6.18], [2.146, 1.166, 12.125], [8.939, 1.469, 11.894], [0.571, 7.324, 5.735], [4.574, 1.642, 6.553], [4.758, 7.742, 8.574], [4.844, 2.587, 12.086], [10.015, 1.027, 10.761], [5.846, 0.327, 10.166], [5.97, 1.524, 12.568], [0.358, 5.767, 6.174], [0.263, 3.338, 9.935], [0.877, 9.202, 10.401], [5.62, 6.753, 7.637], [9.351, 6.058, 8.7], [1.583, 5.84, 10.203], [8.856, 5.026, 9.834], [4.083, 9.208, 6.159], [4.084, 5.223, 10.41], [1.31, 5.91, 11.812], [9.804, 0.37, 7.393], [9.674, 7.402, 9.529], [4.896, 7.964, 5.435], [0.142, 5.61, 7.795], [4.504, 1.344, 8.158], [7.923, 0.235, 11.714], [2.649, 5.397, 12.568], [0.369, 1.413, 8.098], [4.37, 0.25, 5.736], [4.202, 5.362, 12.031], [9.456, 5.36, 5.439], [1.063, 7.48, 12.31], [3.315, 7.041, 8.74], [1.849, 8.749, 11.6], [6.323, 0.179, 11.716], [8.207, 6.273, 7.586], [3.06, 4.377, 6.494], [7.349, 2.369, 7.183], [6.408, 7.38, 19.201], [9.896, 5.138, 24.509], [6.4, 7.944, 24.564], [7.932, 10.216, 20.46], [1.15, 9.096, 24.133], [9.898, 10.387, 24.51], [8.147, 3.845, 24.138], [0.067, 9.104, 19.943], [1.148, 7.626, 22.743], [1.147, 5.101, 22.551], [2.897, 5.138, 24.505], [1.609, 8.215, 18.166], [10.177, 6.548, 17.386], [2.898, 1.262, 23.035], [2.739, 9.187, 20.511], [8.15, 9.094, 24.138], [6.395, 2.695, 24.565], [6.397, 1.258, 23.04], [1.148, 3.846, 24.133], [8.146, 2.374, 22.751], [2.731, 3.847, 20.427], [2.899, 6.512, 23.035], [1.145, 0.256, 20.406], [4.657, 10.351, 22.552], [3.662, 9.258, 16.38], [2.899, 7.948, 24.56], [4.654, 5.102, 22.553], [4.649, 3.845, 24.135], [6.22, 6.21, 20.794], [2.803, 6.348, 21.002], [1.521, 7.618, 20.102], [8.149, 7.625, 22.749], [8.238, 8.419, 19.032], [1.547, 1.445, 18.764], [8.147, 5.098, 22.555], [3.507, 7.512, 17.301], [0.202, 2.497, 17.648], [3.524, 2.395, 19.257], [4.651, 7.626, 22.747], [9.896, 1.259, 23.037], [4.506, 0.691, 18.812], [5.161, 3.531, 19.549], [7.277, 0.383, 18.344], [5.036, 8.781, 18.551], [8.148, 10.349, 22.555], [5.125, 10.29, 17.06], [6.398, 5.136, 24.512], [9.775, 0.901, 20.88], [7.984, 9.204, 14.018], [4.375, 6.45, 18.882], [1.147, 10.351, 22.551], [9.948, 8.496, 17.971], [9.901, 7.947, 24.561], [4.654, 10.021, 20.456], [4.652, 9.096, 24.136], [1.146, 2.374, 22.744], [0.883, 4.648, 20.496], [10.43, 6.43, 20.773], [6.405, 0.893, 20.892], [6.821, 5.906, 17.773], [6.4, 6.509, 23.039], [4.649, 2.376, 22.745], [9.898, 6.51, 23.036], [6.399, 10.386, 24.514], [2.9, 10.388, 24.503], [5.619, 4.059, 16.737], [2.896, 2.698, 24.559], [8.599, 2.364, 17.477], [4.467, 5.173, 20.425], [6.37, 8.895, 20.705], [9.899, 2.697, 24.562], [7.08, 5.573, 15.239], [0.222, 1.896, 15.591], [4.439, 3.063, 16.188], [1.53, 5.691, 18.799], [9.814, 8.72, 13.74], [3.906, 3.473, 14.9], [3.029, 1.139, 20.924], [0.235, 10.176, 14.392], [8.374, 0.861, 17.398], [2.062, 6.292, 16.446], [3.39, 3.047, 17.351], [10.352, 3.46, 19.38], [4.897, 6.483, 16.24], [6.502, 9.086, 16.124], [8.981, 8.643, 16.22], [9.263, 1.509, 13.508], [7.85, 9.361, 15.47], [5.134, 1.662, 16.268], [8.046, 0.457, 15.919], [6.686, 3.776, 18.384], [9.732, 0.226, 17.811], [6.155, 5.592, 16.365], [0.104, 1.151, 14.267], [0.961, 5.711, 17.322], [0.654, 4.289, 16.887]]}, "structure_after_r2SCAN": {"cell_angstrom": [10.5, 10.5, 30.0], "elements": "Si Si Si O O O O O Si O O O O O O O O O Si O Si O O O Si O O O O O Si O Si O O Si Si O Si Si Si O O O Si O O O Si O O Si O Si Si O O O O O O O O Si O O O Si Si O Si Si Hf O O Hf Hf O Hf O O O O O O Hf O Hf O Hf Hf O O Hf Hf O O O O Hf O O Hf O O O O Hf Hf Hf O Hf O O O O O Hf O O O O O Hf O Hf Hf O Hf O O O Hf O Hf O O O O O Hf O O O O P O Li O O O P O O O O O O O P O O Li O P P P O", "tags": "101000110010010110110100101010110101100011110110011011010001100101011000122122212221121222221212122211121121112211112121112121221111222221211121111111111111111111111111", "positions_angstrom": [[4.882, 8.015, 11.472], [5.356, 6.507, 6.054], [5.473, 1.708, 9.378], [4.18, 5.397, 5.893], [1.628, 4.806, 5.822], [1.114, 8.47, 7.988], [4.934, 2.721, 10.484], [4.988, 4.093, 12.656], [8.049, 5.33, 6.266], [6.78, 2.412, 8.719], [1.016, 1.513, 13.15], [6.089, 2.103, 6.202], [2.906, 4.525, 8.117], [3.269, 2.131, 12.328], [0.042, 10.028, 6.189], [8.617, 3.034, 11.572], [5.06, 6.684, 12.369], [6.75, 5.894, 5.461], [2.95, 5.593, 9.338], [5.523, 9.279, 12.243], [1.043, 8.726, 6.396], [5.521, 7.929, 9.982], [2.514, 9.02, 5.837], [9.442, 9.755, 8.522], [0.479, 1.732, 9.719], [4.476, 9.098, 7.74], [3.28, 8.069, 11.19], [7.927, 3.803, 6.774], [2.394, 10.036, 12.351], [8.487, 1.21, 6.971], [9.656, 4.092, 10.893], [1.856, 1.281, 10.429], [0.017, 8.71, 9.146], [10.461, 4.99, 12.013], [3.513, 2.834, 6.18], [2.134, 1.096, 12.033], [8.823, 1.432, 11.829], [0.571, 7.324, 5.735], [4.574, 1.642, 6.553], [4.758, 7.742, 8.574], [4.765, 2.604, 12.106], [9.88, 0.999, 10.681], [5.713, 0.31, 10.156], [5.751, 1.427, 12.604], [0.358, 5.767, 6.174], [0.258, 3.305, 9.99], [0.863, 9.173, 10.43], [5.62, 6.753, 7.637], [9.351, 6.058, 8.7], [1.581, 5.803, 10.198], [8.87, 5.015, 9.832], [4.083, 9.208, 6.159], [4.082, 5.21, 10.426], [1.311, 5.876, 11.804], [9.804, 0.37, 7.393], [9.67, 7.403, 9.529], [4.896, 7.964, 5.435], [0.142, 5.61, 7.795], [4.504, 1.344, 8.158], [7.769, 0.229, 11.672], [2.647, 5.404, 12.588], [0.369, 1.413, 8.098], [4.37, 0.25, 5.736], [4.199, 5.346, 12.048], [9.456, 5.36, 5.439], [1.018, 7.442, 12.288], [3.315, 7.041, 8.74], [1.864, 8.704, 11.604], [6.174, 0.151, 11.702], [8.207, 6.273, 7.586], [3.06, 4.377, 6.494], [7.349, 2.369, 7.183], [6.328, 6.252, 18.984], [9.797, 3.956, 24.28], [6.3, 6.763, 24.335], [7.844, 9.077, 20.229], [1.051, 7.914, 23.904], [9.799, 9.206, 24.281], [8.048, 2.664, 23.909], [-0.013, 7.978, 19.684], [1.049, 6.444, 22.514], [1.047, 3.92, 22.322], [2.798, 3.957, 24.275], [1.547, 7.127, 17.92], [10.099, 5.484, 17.132], [2.799, 0.081, 22.805], [2.66, 8.04, 20.276], [8.051, 7.913, 23.908], [6.296, 1.514, 24.336], [6.298, 0.077, 22.81], [1.048, 2.664, 23.903], [8.046, 1.193, 22.522], [2.637, 2.712, 20.164], [2.8, 5.331, 22.805], [1.061, -0.878, 20.173], [4.557, 9.17, 22.323], [3.616, 8.136, 16.109], [2.8, 6.767, 24.331], [4.554, 3.921, 22.324], [4.549, 2.664, 23.906], [6.129, 5.065, 20.57], [2.678, 5.182, 20.772], [1.427, 6.493, 19.855], [8.05, 6.444, 22.519], [8.156, 7.322, 18.774], [1.441, 0.359, 18.561], [8.048, 3.917, 22.325], [3.446, 6.406, 17.044], [0.07, 1.423, 17.498], [3.446, 1.267, 19.013], [4.551, 6.445, 22.517], [9.797, 0.078, 22.808], [4.41, -0.448, 18.564], [5.08, 2.399, 19.334], [7.144, -0.746, 18.044], [4.988, 7.653, 18.267], [8.048, 9.168, 22.326], [5.076, 9.173, 16.8], [6.298, 3.954, 24.282], [9.679, -0.257, 20.655], [7.986, 8.289, 13.7], [4.282, 5.354, 18.678], [1.047, 9.17, 22.321], [9.863, 7.426, 17.704], [9.802, 6.766, 24.331], [4.561, 8.882, 20.211], [4.552, 7.914, 23.906], [1.047, 1.193, 22.514], [0.81, 3.55, 20.275], [10.332, 5.312, 20.57], [6.318, -0.254, 20.649], [6.785, 4.788, 17.586], [6.3, 5.328, 22.809], [4.549, 1.195, 22.516], [9.798, 5.329, 22.807], [6.299, 9.204, 24.284], [2.8, 9.207, 24.274], [5.608, 2.938, 16.583], [2.797, 1.517, 24.329], [8.453, 1.302, 17.317], [4.373, 4.041, 20.191], [6.276, 7.758, 20.469], [9.799, 1.516, 24.333], [7.055, 4.439, 15.057], [0.153, 0.91, 15.471], [4.428, 1.979, 15.992], [1.428, 4.616, 18.58], [9.731, 8.198, 12.999], [3.953, 2.478, 14.713], [2.949, -0.009, 20.689], [0.04, 9.706, 13.617], [8.26, -0.2, 17.165], [1.988, 5.174, 16.218], [3.345, 1.946, 17.12], [10.211, 2.383, 19.213], [4.873, 5.356, 16.05], [6.466, 8.074, 15.755], [8.944, 7.662, 15.935], [9.18, 1.324, 13.439], [7.833, 8.378, 15.154], [5.076, 0.559, 16.035], [8.014, -0.541, 15.658], [6.658, 2.653, 18.222], [9.616, -0.822, 17.615], [6.13, 4.465, 16.178], [-0.017, 0.651, 13.98], [0.874, 4.629, 17.095], [0.55, 3.201, 16.711]]}, "run_times": ["melt and quench of 2 cells with the learned potential PET-MAD, 64 runs (168 atoms): 2,181 to 4,657 s each on 4 vCPUs (AMD EPYC, Intel Xeon).", "r²SCAN relaxation, 128 runs (168 atoms): 106 to 568 s each on 16 vCPUs (AMD EPYC, Intel Xeon).", "HSE06 single point, 4 runs (168 atoms): 390 to 736 s each on 16 vCPUs (AMD EPYC, Intel Xeon)."]}